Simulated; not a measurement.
{"formula": "Ba2SnS4", "space_group": "P2_1/c", "property": "Seebeck coefficient against doping and temperature", "of": {"carriers": "electrons"}, "method": {"name": "Boltzmann equation at a constant relaxation time, on r²SCAN's bands with spin–orbit coupling and without rVV10", "program": "The DFT code and BoltzTraP2 26.3.1", "known_error": "In our only tests with gaps over 1 eV in r²SCAN, on three oxides and TiCoSb, whose gaps reach 2.2 eV, it fell short of all 14 measured coefficients, typically by a third. Our checks add no k-points between the lines that a note describes, so a value can occasionally be off by several times what they show, above all where many bands cross near an edge, as in a supercell."}, "notes": ["Each mass is that of one parabolic band with as many electrons and the same conductivity or Seebeck coefficient.", "The values without an axis are for grains of all orientations side by side. In so low a symmetry the axes are the conductivity's principal ones, which are found anew at each doping and temperature.", "While one sign of carrier conducts, the coefficient depends on how the relaxation time changes with energy, and not on its length. The second set of values has scattering in proportion to the density of states, which in doped crystals missed measurements by more, nearly always falling short, and sometimes had the wrong sign.", "The highest power factor is sought among the dopings of 10¹⁷ to 10²¹ per cm³ that give the coefficient the carriers' own sign, and leave the Fermi level within 0.5 eV of the gap.", "Doping only moves the Fermi level in the static crystal's bands, which is crude at 10²¹ per cm³. Phonon drag and polarons are left out, and whether the crystal can be so doped or so heated isn't calculated.", "The remaining notes are on the crystal's structure and ground state.", "The gap in r²SCAN+rVV10 is typically 20 to 30% too narrow, by our tests."], "values": {"net_doping_per_cm3": [1e+18, 1e+19, 1e+20, 1e+21], "seebeck_coefficient_microvolt_per_K": {"300 K": [-408, -218, -76, -35], "600 K": [-511, -316, -146, -57], "900 K": [-584, -387, -205, -75]}, "seebeck_coefficient_with_scattering_by_density_of_states_microvolt_per_K": {"300 K": [-353, -165, -29, 45], "600 K": [-441, -246, -70, 43], "900 K": [-502, -305, -118, 25]}, "seebeck_coefficient_by_axis_microvolt_per_K": {"best conducting": {"300 K": [-411, -221, -80, null], "600 K": [-516, -320, -149, -80], "900 K": [-584, -387, -203, -93]}, "second": {"300 K": [-410, -220, -80, null], "600 K": [-520, -325, -158, -40], "900 K": [-600, -404, -224, -61]}, "third": {"300 K": [-398, -208, -59, 17], "600 K": [-483, -287, -107, -9], "900 K": [-542, -345, -157, -43]}}, "conductivity_over_relaxation_time_1e18_per_ohm_m_s": {"300 K": [0.052, 0.51, 4.2, 17], "600 K": [0.042, 0.41, 3.5, 15], "900 K": [0.031, 0.3, 2.6, 13]}, "conductivity_over_relaxation_time_by_axis_1e18_per_ohm_m_s": {"best conducting": {"300 K": [0.069, 0.67, 5.8, 24], "600 K": [0.057, 0.56, 4.9, 22], "900 K": [0.042, 0.42, 3.7, 19]}, "second": {"300 K": [0.055, 0.53, 4.5, 24], "600 K": [0.046, 0.45, 3.9, 21], "900 K": [0.035, 0.35, 3.1, 18]}, "third": {"300 K": [0.033, 0.31, 2.2, 2.2], "600 K": [0.023, 0.22, 1.6, 2.9], "900 K": [0.014, 0.14, 1.1, 3.0]}}, "fermi_level_above_the_conduction_band_bottom_eV": {"300 K": [-0.06, 0.01, 0.13, 0.35], "600 K": [-0.18, -0.06, 0.1, 0.32], "900 K": [-0.34, -0.16, 0.04, 0.29]}, "conductivity_mass_in_electron_masses": {"300 K": [0.54, 0.56, 0.67, 1.7], "600 K": [0.67, 0.68, 0.81, 1.8], "900 K": [0.92, 0.94, 1.1, 2.1]}, "seebeck_mass_in_electron_masses": {"300 K": [0.51, 0.52, 0.57, 1.2], "600 K": [0.57, 0.58, 0.63, 0.97], "900 K": [0.67, 0.68, 0.72, 0.87]}, "highest_power_factor_over_relaxation_time_1e10_W_per_m_K2_s": {"300 K": 2.8, "600 K": 7.4, "900 K": 12}, "doping_at_that_power_factor_per_cm3": {"300 K": 3e+19, "600 K": 1e+20, "900 K": 2e+20}, "seebeck_coefficient_at_that_power_factor_microvolt_per_K": {"300 K": -136, "600 K": -141, "900 K": -157}, "gap_of_these_bands_eV": 2.45}, "structure": {"cell": {"a": 8.543, "b": 8.488, "c": 11.998, "beta": 112.59}, "sites": [["Ba", "4e", 0.0434, 0.2018, 0.3519], ["Ba", "4e", 0.4289, 0.1264, 0.1653], ["Sn", "4e", 0.2991, 0.6871, 0.9901], ["S", "4e", 0.0885, 0.6142, 0.4422], ["S", "4e", 0.2425, 0.0167, 0.6089], ["S", "4e", 0.2711, 0.5979, 0.7944], ["S", "4e", 0.4291, 0.1931, 0.9026]], "relaxed_in": "r²SCAN+rVV10", "starting_structure": "a calculated one from the Materials Project"}, "ground_state": {"method": "r²SCAN+rVV10", "program": "dft", "energy_above_hull_meV_per_atom": 0, "magnetic_order": "none"}, "notes_on_the_results": {"notes": ["The bands have a gap of 2.45 eV, against a gap of 2.46 eV without spin–orbit coupling.", "Within 0.3 eV of their bottom, the conduction bands have minima at Γ (one valley).", "The sums count the calculated bands' states within 1.2 eV of the band edges, with BoltzTraP2's limit on the Fermi function's argument (fd._FD_XMAX) set to 60. For the second set, our script finds the mean squared velocity at each energy in bins of 0.005 meV, on up to eight randomly shifted k-meshes.", "BoltzTraP2 interpolated the bands from 520 k-points that symmetry leaves distinct, and misses further points near the edges by about 1 meV. The crystal's lattice planes lie up to 11.1 Å apart, so each k-point near a band edge was put on a line of 16 across the zone, at right angles to those planes. As a check, the sums were repeated with lines of half as many, and with a Fourier series that is smoother from one line to the next, each time with other random shifts. That changes the given tables of Seebeck coefficients and conductivities by 3% or less, with a coefficient's size taken as at least 86 μV/K and at most 500. Any that it changes by over 5%, or doesn't give, is null, as is an axis's coefficient wherever its conductivity is. So is any mass or power factor that rests on one, or itself changes by over 10%, or whose best doping isn't settled."]}, "run_times": {"this_property": ["r²SCAN single point (28 atoms, 12 k-points): 16 s on 4 vCPUs (AMD EPYC).", "r²SCAN single point (28 atoms, 60 k-points): 17 s on 16 vCPUs (AMD EPYC).", "r²SCAN single point with band energies, 2 runs (28 atoms, 12 k-points): 10 s (bands at 5 k-points) and 21 s (bands at 59 k-points) on 16 vCPUs (AMD EPYC).", "r²SCAN+SOC single point with band energies, 3 runs (28 atoms, 12 k-points): from 30 s (bands at 22 k-points) to 2.1 min (bands at 80 k-points) on 16 vCPUs (AMD EPYC), summing to 3.6 min.", "r²SCAN+SOC single point with band energies, 3 runs (28 atoms, 12 k-points): from 3.0 min (bands at 140 k-points) to 14 min (bands at 141 k-points) on 16 vCPUs (Intel Xeon), summing to 25 min.", "BoltzTraP2, band interpolation and Boltzmann transport, 3 runs (28 atoms, 23 bands): from 13 s (262 irreducible k-points) to 19 s (520 irreducible k-points) on 4 vCPUs (AMD EPYC), summing to 49 s.", "BoltzTraP2, band interpolation and search for valleys (28 atoms, 23 bands, 105 irreducible k-points): 2 s on 4 vCPUs (Intel Xeon).", "Together these used 8.0 vCPU-hours."]}}